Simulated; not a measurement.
{"guest": "P", "face": "Rh(110)", "about": "P on the face and between the atoms under it. That bears on whether it gathers at the face of a growing film of Rh, or is buried in it.", "coverage": "1 P atom in the cell, or 1.6 on each nm²", "method": "Plane-wave PAW DFT in VASP 6.6.1, with its usual datasets at 450 eV. rev-vdW-DF2 made the structures, from the proposals of the learned potential PET-MAD. RPBE, BEEF-vdW and r²SCAN+rVV10 are single points on those, with all lengths scaled to each one's own lattice. The face is an ideal one, in a small cell with no other defect, and energies are electronic unless they say otherwise. The slab is Rh48, 9.3 Å thick with its lowest 12 atoms held, in a cell of 0.61 nm² by 22.9 Å. Its k-mesh is 3×3 for structures and 4×4 shifted for energies, which are extrapolated from a Gaussian smearing of 0.2 eV, and have a dipole correction. The slab's runs have no spin, and each state was tested for a magnet from one start in rev-vdW-DF2. Against rev-vdW-DF2's, lengths are +1.2% in RPBE, +1.2% in BEEF-vdW, -0.3% in r²SCAN+rVV10. A depth is measured from the surface that a ball of radius 4 Å traces as it rolls over the film's nuclei. An atom is on the face where that is negative, shallow down to 2.15 Å, and deep from there to 4.3 Å.", "search": "PET-MAD relaxed 104 starts of the atom, on the face and under it, and found 6 minima that leave the other atoms on their sites. DFT relaxed the lowest few of each zone, and also started in up to three shallow holes where PET-MAD has no minimum. A zone's state is the lowest that ended there. Any structure in which whole planes of the film had slid was set aside, even if lower, since these values are for the unfaulted film. PET-MAD then tried 69 bands between near minima, and 48 pushes of the atom. A top is the highest saddle that DFT converged on the lowest route that was found between two states, and was followed down on both sides. A route may begin at any site on the face whose depth is less than −0.8 Å, since moves along the face are taken to be easier. A lower state or route may exist, and a hop this near the face needn't have the bulk's barrier.", "known_errors": ["Our check against measurements, mostly quoted ones, had only lone atoms in pure metals, with no halogen and only two on a lattice site. It added the interstitials' zero-point energies. For the deepest H's energy against the enthalpy of solution in the bulk, in 14 cases (H), rev-vdW-DF2 was off by a mean 0.11 eV (24% of their mean size), and by 21% in the changes between them, which met our mark. The first figure is 42% in RPBE, 52% in BEEF-vdW and 23% in r²SCAN+rVV10. For the face's state against the deepest, beside the enthalpy of segregation, in 15 cases (C, S, Si and H), rev-vdW-DF2 was off by a mean 0.29 eV (23% of their mean size), and by 56% in the changes between them, which missed our mark. The first figure is 25% in RPBE, 25% in BEEF-vdW and 30% in r²SCAN+rVV10. Those on a lattice site were off by 0.70 eV (50%) and 0.75 eV (79%), against measurements that we had marked beforehand as weak.", "For the barriers against measured ones, most of which are of diffusion in the bulk and were set beside the inner hop's, in 15 cases (C, H, N and O), rev-vdW-DF2 was off by a mean 0.24 eV (18% of their mean size), and by 34% in the changes between them, which missed our mark. The first figure is 17% in RPBE, 19% in BEEF-vdW and 19% in r²SCAN+rVV10.", "In random samples, the differences between a case's states and tops moved by a mean 0.01 eV (1% of their mean size) and at most 0.10 eV, in 174 cases, with two more k-points each way in rev-vdW-DF2. Lone atoms' formation energies then moved by a mean 0.01 eV (1% of their mean size) and at most 0.14 eV, in 171 cases. The Bader charges' grid wasn't tested.", "Our DFT code, a second code with its own datasets, differed on the energies between states and tops by a mean 0.02 eV (1% of their mean size) and at most 0.14 eV, in 122 cases, and in r²SCAN+rVV10 by a mean 0.02 eV (1% of their mean size) and at most 0.15 eV, in 122 cases. It didn't repeat the formation energies.", "On lattice sites, a larger slab moved those differences in rev-vdW-DF2 by a mean 0.11 eV (13% of their mean size) and at most 0.53 eV, in 18 cases, and the formation energies by a mean 0.09 eV (5% of their mean size) and at most 0.59 eV, in 20 cases.", "Between the atoms, a larger slab moved those differences in rev-vdW-DF2 by a mean 0.08 eV (4% of their mean size) and at most 0.37 eV, in 9 cases, and the formation energies by a mean 0.05 eV (4% of their mean size) and at most 0.20 eV, in 9 cases.", "With three times the starts, on the same potential, 1 of 119 states and 1 of 15 tops were new or over 0.05 eV lower."], "states": {"on the face": {"formation_energy_eV": {"from": "PH3 less 3/2 H2, in the gas", "rev-vdW-DF2": -2.74, "RPBE": -2.18, "BEEF-vdW": -2.42, "r²SCAN+rVV10": -2.79, "range": "0.61 eV, 24% of their mean size", "signs": "agree"}, "in_rev-vdW-DF2": {"depth_Å": -1.55, "height_over_the_clean_face's_outermost_atoms_Å": 0.95, "nearest_neighbours_Å": {"Rh": [2.28, 2.45, 2.45, 2.45, 2.46]}, "bader_charge_e": -0.01, "largest_move_of_a_film_atom_Å": 0.13, "strain_energy_of_the_film_without_its_guests_on_the_structures_mesh_eV": 0.17, "wavenumbers_cm-1": "119 193 311", "it_and_its_neighbours_Å": "P 0.00 0.00 0.95; Rh 0.00 -0.01 -1.33; Rh 1.30 1.87 0.06; Rh -2.19 0.64 0.06; Rh -1.29 -1.88 0.06; Rh 2.20 -0.66 0.06"}}, "shallow": "No minimum was found that leaves the other atoms on their sites. DFT's starts there ended 4 with one of the film's atoms moved by over 1.5 Å. The lowest structure at that depth, with one of the film's atoms moved by over 1.5 Å, lies +2.01 eV from the state on the face, in rev-vdW-DF2 on the structures' mesh.", "deep": {"formation_energy_eV": {"from": "PH3 less 3/2 H2, in the gas", "rev-vdW-DF2": 0.92, "RPBE": 0.91, "BEEF-vdW": 0.59, "r²SCAN+rVV10": 0.86, "range": "0.33 eV, 40% of their mean size", "signs": "agree"}, "energy_over_that_on_the_face_eV": {"rev-vdW-DF2": 3.66, "RPBE": 3.09, "BEEF-vdW": 3.02, "r²SCAN+rVV10": 3.65, "range": "0.64 eV, 19% of their mean size", "signs": "agree"}, "in_rev-vdW-DF2": {"depth_Å": 3.55, "height_over_the_clean_face's_outermost_atoms_Å": -3.78, "nearest_neighbours_Å": {"Rh": [2.15, 2.15, 2.16, 2.16, 2.16, 2.16]}, "bader_charge_e": 0.58, "largest_move_of_a_film_atom_Å": 0.39, "strain_energy_of_the_film_without_its_guests_on_the_structures_mesh_eV": 2.76, "wavenumbers_cm-1": "450 475 477", "it_and_its_neighbours_Å": "P 0.00 0.00 -3.78; Rh 2.03 0.72 -3.83; Rh -2.03 -0.72 -3.83; Rh 0.50 -1.40 -5.36; Rh -0.50 1.40 -5.36; Rh -0.51 1.42 -2.23; Rh 0.51 -1.42 -2.23"}}}, "doubts": ["Some of these results are doubtful; see the notes after them."], "notes_on_the_results": {"doubts": ["The deep state isn't the lowest that was found. A structure with one of the film's atoms moved by over 1.5 Å lies 0.78 eV lower, in rev-vdW-DF2 on the structures' mesh, and such structures weren't sought for themselves."]}, "run_times": ["rev-vdW-DF2 single points on a crystal at several volumes in VASP (1 atoms): 361 s on 16 vCPUs (AMD EPYC).", "RPBE single points on a crystal at several volumes in VASP (1 atoms): 28 s on 16 vCPUs (Intel Xeon).", "BEEF-vdW single points on a crystal at several volumes in VASP (1 atoms): 242 s on 16 vCPUs (Intel Xeon).", "r²SCAN+rVV10 single points on a crystal at several volumes in VASP (1 atoms): 82 s on 16 vCPUs (AMD EPYC).", "a search with the learned potential PET-MAD, 5 runs (48 to 49 atoms): 22 to 3,191 s each on 16 vCPUs (AMD EPYC, Intel Xeon).", "rev-vdW-DF2 relaxation of a slab in VASP, with the learned potential PET-MAD choosing the steps, 12 runs (48 to 49 atoms): 656 to 3,267 s each on 16 vCPUs (AMD EPYC, Intel Xeon).", "rev-vdW-DF2 single point on a slab in VASP, with Bader's charges by critic2, 5 runs (48 to 49 atoms): 691 to 1,016 s each on 16 vCPUs (AMD EPYC, Intel Xeon).", "RPBE, BEEF-vdW and r²SCAN+rVV10 single points on a slab in VASP, 4 runs (48 to 49 atoms): 1,880 to 4,370 s each on 16 vCPUs (AMD EPYC).", "rev-vdW-DF2 test for spin in VASP (48 atoms): 7,636 s on 16 vCPUs (Intel Xeon).", "rev-vdW-DF2 test for spin, force constants of a guest, and single point without it in VASP, 4 runs (49 atoms): 3,676 to 8,650 s each on 16 vCPUs (AMD EPYC).", "rev-vdW-DF2 search for a saddle in VASP, with the learned potential PET-MAD choosing the steps, 4 runs (49 atoms): 1,606 to 5,373 s each on 16 vCPUs (AMD EPYC, Intel Xeon).", "rev-vdW-DF2 band between two minima in VASP, with the learned potential PET-MAD choosing the steps (49 atoms): 11,838 s on 32 vCPUs (AMD EPYC).", "rev-vdW-DF2 relaxations from a saddle's two sides in VASP, with the learned potential PET-MAD choosing the steps (49 atoms): 3,870 s on 16 vCPUs (AMD EPYC).", "rev-vdW-DF2 relaxation of a molecule, and its single points in four functionals, in VASP, 2 runs (2 to 4 atoms): 132 to 197 s each on 16 vCPUs (AMD EPYC)."]}